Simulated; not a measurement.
{"formula": "FeSe", "space_group": "P4/nmm", "property": "sound speeds, the Debye temperature, and rough estimates of the thermal conductivity", "method": {"name": "Christoffel's equation for sound, starting from the crystal as relaxed in BLYP", "program": "dft", "in_general": "The elastic constants, from strained cells in the ground state's own method, give the speeds and the Debye temperature. Cahill's model gives the conductivity of a glass, and Slack's formula a rough one for the crystal, with no scattering calculated and the anharmonicity guessed from Poisson's ratio. In our test on 51 measured crystals, with r²SCAN's elastic constants, Slack's was typically off by a factor of 2.6, either way. The ground state's own program gives the stresses. Our own scripts fit the elastic constants to them, and apply the published formulas.", "caveats": ["The ground state's runs didn't search the filling of the open d or f shell, so a state of lower energy, perhaps with a gap, may have been missed."]}, "caution": "Some of these results are doubtful; see the notes after them.", "structure": {"origin_choice": 2, "cell": {"a": 3.859, "c": 12.25}, "sites": [["Fe", "2a", 0.75, 0.25, 0], ["Se", "2c", 0.25, 0.25, 0.119]], "relaxed_in": "BLYP", "starting_structure": "a measured one from the Crystallography Open Database"}, "values": {"longitudinal_sound_speed_of_a_polycrystal_in_km/s": null, "shear_sound_speed_of_a_polycrystal_in_km/s": null, "Debye_mean_of_the_sound_speeds_in_km/s": null, "highest_sound_speed_in_any_direction_in_km/s": null, "lowest_sound_speed_in_any_direction_in_km/s": null, "acoustic_impedance_of_a_polycrystal_in_MRayl": null, "Debye_temperature_from_the_elastic_constants_in_K": null, "least_lattice_thermal_conductivity_at_300_K_by_Cahill's_model_in_W/(m_K)": null, "lattice_thermal_conductivity_at_300_K_by_Slack's_formula_in_W/(m_K)": null}, "notes_on_the_results": {"notes": ["Sound, from the elastic constants by the DFT code's BLYP: there are no speeds to give.", "Elastic constants in GPa (atoms relaxed under strains of about 1%, x along a and y in the plane of a and b, averaged over magnetic domains): C₁₁ = 33.4, C₁₂ = 2.1, C₁₃ = 0.0, C₃₃ = 0.0, C₄₄ = 0.0, C₆₆ = 16.0.", "No moduli are given, since the strain ε₃ costs too little to tell whether the crystal is mechanically stable."], "on_the_method": {"caveats": ["Its layers, chains or molecules are all but unbound in this functional, so its volume probably depends on where the relaxation stopped."]}}, "run_times": {"this_calculation": ["BLYP relaxation in a fixed cell for the elastic constants, 9 runs (16 atoms, 320 k-points, spin-polarised, cell with vacuum): from 99 s (3 steps) to 37 min (5 steps) on 16 vCPUs, summing to 2.0 h."]}}